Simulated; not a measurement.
{"formula": "Cd2SiO4", "space_group": "Fddd", "property": "band gap under pressure", "method": {"name": "r²SCAN, from cells of slightly less and more volume with the shape and atoms relaxed, at 0 K", "program": "dft", "known_error": "In our tests of r²SCAN on nine mostly stiff crystals without moments, the gap's dE/d ln V was on average 1.0 eV from the measured one and its dE/dP 7 meV per GPa, though a soft crystal's error per GPa can be many times that."}, "notes": ["The remaining notes are on the crystal's structure and ground state.", "The gap of an oxide of Zn, Cd, In or tetravalent Sn in r²SCAN is often half the real one."], "structure": {"origin_choice": 2, "cell": {"a": 6.013, "b": 9.815, "c": 11.871}, "sites": [["Cd", "16f", 0.125, 0.4407, 0.125], ["Si", "8a", 0.125, 0.125, 0.125], ["O", "32h", 0.0306, 0.2709, 0.4488]], "relaxed_in": "r²SCAN", "starting_structure": "a calculated one from the Materials Project"}, "values": {"gap_slope_with_pressure_meV_per_GPa": 28.1, "gap_slope_with_log_volume_eV": -3.46, "least_direct_gap_slope_with_log_volume_eV": -3.64, "hydrostatic_bulk_modulus_GPa": 123}, "measured": ["The measured bulk modulus is 119.5 GPa, by diffraction, on a single crystal (quoted by Singh et al., Preprints.org, 2024).", "A bulk modulus that is fitted to volumes under pressure depends on how fast the fit lets it rise with pressure, and can be off by several per cent. At room temperature it also tends to lie below its value at 0 K.", "Measured: bulk modulus 119.5 GPa (thenardite structure, high-pressure structure refinement).", "Measured: bulk modulus 119.2 GPa (single crystal, 298 K, single-crystal X-ray diffraction in a diamond-anvil cell to 9.51 GPa)."], "ground_state": {"method": "r²SCAN", "program": "dft", "energy_above_hull_meV_per_atom": 0, "band_gap_eV": 2.18, "magnetic_order": "none"}, "notes_on_the_results": {"notes": ["With 2% less and more volume (steps of 0.02 in ln V), and the shape and atoms relaxed, the pressure changes by +2.59 and −2.34 GPa, which is a bulk modulus of 123 GPa. Each 1% of volume changes a by 0.37%, b by 0.53% and c by 0.09%.", "The r²SCAN gap changes by +69 meV when squeezed and by −69 meV when stretched, so dE/d ln V is −3.46 eV and dE/dP is 28.1 meV per GPa.", "The least direct gap changes by +71 meV when squeezed and by −74 meV when stretched, so its dE/d ln V is −3.64 eV and its dE/dP is 29.5 meV per GPa."]}, "run_times": {"this_property": ["r²SCAN relaxation in a fixed cell, 6 runs (14 atoms, 245 k-points): from 7 s to 10 s (both of those: 1 step) on 16 vCPUs, summing to 54 s.", "r²SCAN single point with band energies, 3 runs (14 atoms, 63 k-points, bands at 52 k-points): 21 to 24 s each on 4 vCPUs (AMD EPYC), summing to 67 s.", "Together these used 19 vCPU-minutes."]}}